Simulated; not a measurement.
{"formula": "CuSnF6", "space_group": "C2/c", "property": "Bader charges", "method": {"name": "r²SCAN+U (U = 3 eV on Cu), with Bader's analysis of the density", "program": "our DFT code", "known_error": "In our tests on over 100 crystals, our DFT code's and VASP's mean charges of an element differed by 0.01 e in the median, and by about 0.3 e at most, in perchlorates, where our DFT code's match a calculation with all the electrons."}, "notes": ["A Bader charge is not an oxidation state: in a salt it's usually smaller, and in an alloy it also counts how the atoms share the space.", "Our own script averages the atoms' charges, and gives any maximum of the density on a bond between two like atoms of a non-metal or metalloid to those atoms.", "The values leave out spin–orbit coupling.", "The remaining notes are on the crystal's structure and ground state.", "In our tests on five chlorides and bromides, the gap in r²SCAN with a U was up to 1.5 eV too narrow. We have tested no fluoride, whose gap may be several eV too narrow.", "r²SCAN+U can choose the wrong magnetic order, or give one to a crystal that really has none.", "With a U, an order of the d orbitals can distort a crystal far more than it really does."], "caution": "The crystal's structure or ground state is in some doubt; see the notes after the results.", "values": {"mean_charges_e": {"Cu": 1.52, "Sn": 2.86, "F": -0.73}, "mean_basin_volumes_Å3": {"Cu": 8.7, "Sn": 9.2, "F": 14.0}}, "structure": {"cell": {"a": 4.976, "b": 8.679, "c": 9.46, "beta": 92.88}, "sites": [["Cu", "4e", 0, 0.339, 0.25], ["Sn", "4a", 0, 0, 0], ["F", "8f", 0.1496, 0.1644, 0.1223], ["F", "8f", 0.1882, 0.1573, 0.6254], ["F", "8f", 0.188, 0.4895, 0.119]], "relaxed_in": "r²SCAN+U (U = 3 eV on Cu)", "starting_structure": "a calculated one from the Alexandria database"}, "ground_state": {"method": "r²SCAN+U", "program": "our DFT code", "energy_above_hull_meV_per_atom": 7, "magnetic_order": "antiferromagnetic"}, "notes_on_the_results": {"notes": ["The remaining notes are on the crystal's structure and ground state.", "The crystal's relaxation began in space group P-31c with 16 atoms in the primitive cell, and didn't keep that symmetry.", "The crystal lies 7 meV per atom above another structure of this formula, one from the Materials Project in space group P-1."]}, "run_times": {"this_property": ["Our DFT code, r²SCAN+U single point with Bader charges (16 atoms, 180 k-points, spin-polarised): 41 s on 16 vCPUs (AMD EPYC)."]}}